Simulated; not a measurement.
{"formula": "Mg2ZnBi2", "space_group": "Ibam", "property": "band gap", "method": {"name": "HSE06, without phonons or spin–orbit coupling, but for the values that name the coupling", "program": "dft", "known_error": "In our tests HSE06 closed several narrow gaps, of up to 0.3 eV, and an optical one of 0.75 eV. A zero can also be false where the real crystal has a lower symmetry."}, "caution": "The crystal's structure or ground state is in some doubt; see the notes after the results.", "values": {"band_gap_eV": 0.0, "band_gap_with_spin_orbit_eV": 0.0}, "structure": {"cell": {"a": 6.957, "b": 12.365, "c": 5.817}, "sites": [["Mg", "8j", 0.1588, 0.3977, 0], ["Zn", "4a", 0, 0, 0.25], ["Bi", "8j", 0.2356, 0.1467, 0]], "relaxed_in": "r²SCAN+rVV10", "starting_structure": "a guess, made by putting other elements into another crystal's structure, and relaxing or resizing it with learned potentials"}, "ground_state": {"method": "r²SCAN+rVV10", "program": "dft", "energy_above_hull_meV_per_atom": 57, "band_gap_eV": 0.0, "band_gap_with_spin_orbit_eV": 0.0, "magnetic_order": "none"}, "notes_on_the_results": {"notes": ["When HSE06 is made self-consistent with spin–orbit coupling, there is still no gap.", "The remaining notes are on the crystal's structure and ground state.", "Another structure of this formula, one built by analogy with a form of Mg₂ZnAs₂, in space group P3m1, lies 8 meV per atom below the crystal.", "Spin–orbit coupling takes the ground state's density of states at the Fermi level from 0.16 to 0.23 per eV per atom."]}, "run_times": {"this_property": ["HSE06 single point with band energies (10 atoms, 75 k-points, bands at 7 k-points): 2.0 min on 16 vCPUs (AMD EPYC).", "r²SCAN+SOC single point with band energies (10 atoms, 120 k-points, with a search for the band edges over many further k-points): 20 s on 16 vCPUs (AMD EPYC).", "HSE06+SOC single point with band energies (10 atoms, 75 k-points, bands at 2 k-points): 6.6 min on 32 vCPUs (AMD EPYC).", "r²SCAN single point (10 atoms, 48 k-points): 7 s on 4 vCPUs (AMD EPYC).", "r²SCAN single point (10 atoms, 432 k-points): 12 s on 16 vCPUs (AMD EPYC).", "r²SCAN single point with band energies (10 atoms, 200 k-points, bands at 169 k-points): 12 s on 16 vCPUs (AMD EPYC).", "Together these used 4.3 vCPU-hours."]}}